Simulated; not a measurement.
{"series": "Capture at the (0/-1) level of Ga_Zn in crystalline InGaZnO₄, with Ga and Zn ordered in rows, alone and with a neighbouring defect", "what_changes": "the neighbour", "about": "These values are gathered from the members' own records, and the series may have further members that aren't given here. A pair of members is compared in the methods that have both. The methods disagree on it if two put it in opposite orders, each by more than any stated margin, and it's otherwise too close to tell if one is within that margin. Signs are counted likewise. A percentage is null where the mean size is within the margin. Agreement between methods doesn't show that they're right.", "quantities": [{"quantity": "the level above the valence band, in eV", "methods_and_checks": ["DFT, in supercells of 120 to 224 sites, with the screened hybrid HSE06, r²SCAN with 1/ε∞ of exact exchange (DD-r²SCAN), the middle-range hybrid HISS and plain r²SCAN. Each has its own band edges and its own curves, along the line between the two charges' minima. A small v is a vacancy. HSE06's levels passed their lab check, missing 55 measured ones, mostly in Si, Ge and GaN, by 0.13 eV on average (10% of the gap), while HISS's and r²SCAN's failed it. HSE06's differences within a host missed by 0.14 eV, nearly their own mean size, its only three in oxides were about 0.4 eV too shallow, and no gate oxide or silicon nitride was checked."], "members": [{"member": "Ga_Zn–v_In", "note": "It lies on site 2 of In's 2 kinds (6 O at a mean 2.19 Å in the crystal). 0 is never the stable charge. Its own record has further notes.", "HSE06": 0.76, "DD-r²SCAN": 1.44, "HISS": 1.35}, {"member": "Ga_Zn–v_Zn", "note": "0 is never the stable charge. Its own record has further notes.", "HSE06": 0.84, "DD-r²SCAN": 1.5, "HISS": 1.4, "r²SCAN": 0.12}, {"member": "Ga_Zn–O_i", "note": "0 is never the stable charge.", "HSE06": 1.71, "DD-r²SCAN": 2.29, "HISS": 2.17, "r²SCAN": 0.9}], "agreement": {"margin": 0.03, "all methods": {"on_each_member's_sign": {"agree": 3, "disagree": 0}, "on_each_pair's_order": {"agree": 3, "disagree": 0}}, "DD-r²SCAN against HSE06": {"on_each_member's_sign": {"agree": 3, "disagree": 0}, "on_each_pair's_order": {"agree": 3, "disagree": 0}, "mean_difference": 0.64, "mean_absolute_difference_as_percent_of_the_mean_size": 58.0, "mean_absolute_difference_in_changes_between_members_as_percent_of_their_mean_size": 10.5}, "HISS against HSE06": {"on_each_member's_sign": {"agree": 3, "disagree": 0}, "on_each_pair's_order": {"agree": 3, "disagree": 0}, "mean_difference": 0.537, "mean_absolute_difference_as_percent_of_the_mean_size": 48.6, "mean_absolute_difference_in_changes_between_members_as_percent_of_their_mean_size": 13.7}, "r²SCAN against HSE06": {"on_each_member's_sign": {"agree": 2, "disagree": 0}, "on_each_pair's_order": {"agree": 1, "disagree": 0}, "mean_difference": -0.765, "mean_absolute_difference_as_percent_of_the_mean_size": 60.0, "mean_absolute_difference_in_changes_between_members_as_percent_of_their_mean_size": 10.3}}}, {"quantity": "the mean of the two charges' relaxation energies, in eV", "methods_and_checks": ["DFT, in supercells of 120 to 224 sites, with the screened hybrid HSE06, r²SCAN with 1/ε∞ of exact exchange (DD-r²SCAN), the middle-range hybrid HISS and plain r²SCAN. Each has its own band edges and its own curves, along the line between the two charges' minima. A small v is a vacancy. These missed their lab check: 20 in HSE06, mostly in GaN, were too large by 0.17 eV on average (53% of their mean), as an offset and not a factor, though changes within a host were good to 28%."], "members": [{"member": "Ga_Zn–v_In", "note": "It lies on site 2 of In's 2 kinds (6 O at a mean 2.19 Å in the crystal). 0 is never the stable charge. Its own record has further notes. HSE06's rests on an extended curve.", "HSE06": 1.22, "DD-r²SCAN": 1.39, "HISS": 1.5}, {"member": "Ga_Zn–v_Zn", "note": "0 is never the stable charge. Its own record has further notes. r²SCAN's rests on an extended curve.", "HSE06": 0.98, "DD-r²SCAN": 1.16, "HISS": 1.26}, {"member": "Ga_Zn–O_i", "note": "0 is never the stable charge.", "HSE06": 1.5, "DD-r²SCAN": 1.62, "HISS": 1.73, "r²SCAN": 1.07}]}, {"quantity": "the classical barrier to capturing an electron, in eV, where the level is in the gap and the curves give one under 2.5", "methods_and_checks": ["DFT, in supercells of 120 to 224 sites, with the screened hybrid HSE06, r²SCAN with 1/ε∞ of exact exchange (DD-r²SCAN), the middle-range hybrid HISS and plain r²SCAN. Each has its own band edges and its own curves, along the line between the two charges' minima. A small v is a vacancy. These missed their lab check: half of 16 in HSE06 were 0.12 to 2.3 eV where the measured activation energy is under 0.09, so a high one doesn't show that the real capture is slow."], "members": [{"member": "Ga_Zn–v_In", "note": "It lies on site 2 of In's 2 kinds (6 O at a mean 2.19 Å in the crystal). 0 is never the stable charge. Its own record has further notes. HSE06's, DD-r²SCAN's and HISS's rest on an extended curve."}, {"member": "Ga_Zn–v_Zn", "note": "0 is never the stable charge. Its own record has further notes."}, {"member": "Ga_Zn–O_i", "note": "0 is never the stable charge.", "HSE06": 0.03, "DD-r²SCAN": 0.0, "HISS": 0.0, "r²SCAN": 0.03}]}, {"quantity": "the classical barrier to capturing a hole, in eV, where the level is in the gap and the curves give one under 2.5", "methods_and_checks": ["DFT, in supercells of 120 to 224 sites, with the screened hybrid HSE06, r²SCAN with 1/ε∞ of exact exchange (DD-r²SCAN), the middle-range hybrid HISS and plain r²SCAN. Each has its own band edges and its own curves, along the line between the two charges' minima. A small v is a vacancy. These missed their lab check: half of 16 in HSE06 were 0.12 to 2.3 eV where the measured activation energy is under 0.09, so a high one doesn't show that the real capture is slow."], "members": [{"member": "Ga_Zn–v_In", "note": "It lies on site 2 of In's 2 kinds (6 O at a mean 2.19 Å in the crystal). 0 is never the stable charge. Its own record has further notes. HSE06's and DD-r²SCAN's rest on an extended curve.", "HSE06": 0.04, "DD-r²SCAN": 0.0, "HISS": 0.0}, {"member": "Ga_Zn–v_Zn", "note": "0 is never the stable charge. Its own record has further notes. HSE06's, DD-r²SCAN's, HISS's and r²SCAN's rest on an extended curve.", "HSE06": 0.0, "DD-r²SCAN": 0.06, "HISS": 0.01, "r²SCAN": 0.04}, {"member": "Ga_Zn–O_i", "note": "0 is never the stable charge. r²SCAN's rests on an extended curve.", "r²SCAN": 0.0}]}]}